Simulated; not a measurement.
{"formula": "Na2W4O13", "space_group": "C2/m", "property": "effective masses", "method": {"name": "r²SCAN without spin–orbit coupling or phonons, as the bare bands' conductivity masses, averaged over each edge's carriers at 300 K", "program": "The DFT code and BoltzTraP2 26.3.1", "known_error": "We have no test on bands as narrow as its holes', whose masses depend strongly on the functional, and whose real carriers often hop as small polarons, while in our tests the electrons' masses of 12 semiconductors were 8% off HSE06's."}, "notes": ["A carrier's mass is the harmonic mean over directions.", "The distance to the next band is the least at one k-point, among the states within 0.1 eV of the edge.", "Values are capped at 50 mₑ. A heavier mass is only rough, and the interpolation's noise can make it far too light.", "Coordinates of k are in the reciprocal axes of the conventional cell.", "The remaining notes are on the crystal's structure and ground state.", "The gap in r²SCAN is typically 20 to 30% too narrow, by our tests."], "caution": "The crystal's structure or ground state is in some doubt; see the notes after the results.", "structure": {"cell": {"a": 16.527, "b": 3.776, "c": 8.414, "beta": 96.15}, "sites": [["Na", "4i", 0.2877, 0, 0.8072], ["W", "4i", 0.0877, 0, 0.8704], ["W", "4i", 0.0984, 0, 0.4759], ["O", "2a", 0, 0, 0], ["O", "4i", -0.0011, 0, 0.6551], ["O", "4i", 0.1526, 0, 0.6937], ["O", "4i", 0.1722, 0, 0.0132], ["O", "4i", 0.1749, 0, 0.3499], ["O", "4i", 0.4057, 0, 0.5028], ["O", "4i", 0.4234, 0, 0.1442]], "relaxed_in": "r²SCAN", "starting_structure": "a calculated one from the Materials Project"}, "values": {"electron_mass_mₑ": 0.77, "electron_masses_by_direction_mₑ": {"along b": 0.31, "along c": 1.6, "normal to the bc plane": "over 50"}, "electron_density_of_states_mass_mₑ": 2.2, "effective_density_of_conduction_states_at_300_K_per_cm3": 8.1e+19, "conduction_bottom_at": "Γ", "distance_to_the_next_conduction_band_eV": 0.83, "hole_mass_mₑ": 3.6, "hole_masses_by_direction_mₑ": {"along b": 1.2, "along c": "over 50", "normal to the bc plane": "over 50"}, "hole_density_of_states_mass_mₑ": 8.0, "effective_density_of_valence_states_at_300_K_per_cm3": 5.7e+20, "valence_top_at": "zone-boundary point k = (0.5, 0.5, −0.5)", "distance_to_the_next_valence_band_eV": 0.08}, "ground_state": {"method": "r²SCAN", "program": "dft", "energy_above_hull_meV_per_atom": 6, "magnetic_order": "none"}, "notes_on_the_results": {"notes": ["Electrons, whose edge lies at Γ: 0.31 mₑ along b, 1.64 along c and 1500 normal to the bc plane, with a harmonic mean of 0.77. Their density-of-states mass, with all bands and valleys, is 2.19 mₑ. At the edge's own wavevector, the next band lies 1.11 eV higher. Among the states within 0.1 eV of the edge, that vertical distance falls to about 0.83 eV.", "Holes, whose edge lies at the zone-boundary point k = (0.5, 0.5, −0.5): 1.22 mₑ along b, 87 along c and 3600 normal to the bc plane, with a harmonic mean of 3.61. Their density-of-states mass, with all bands and valleys, is 8.01 mₑ. At the edge's own wavevector, the next band lies 0.10 eV lower. Among the states within 0.1 eV of the edge, that vertical distance falls to about 0.08 eV.", "The remaining notes are on the crystal's structure and ground state.", "The crystal lies 6 meV per atom above another structure of this formula, one from the Materials Project in space group P-1."]}, "run_times": {"this_property": ["r²SCAN single point with band energies, 6 runs (19 atoms, 36 k-points): from 9 s (bands at 60 k-points) to 18 s (bands at 143 k-points) on 16 vCPUs (AMD EPYC), summing to 87 s.", "r²SCAN single point with band energies (19 atoms, 36 k-points, bands at 2 k-points): 7 s on 4 vCPUs (AMD EPYC).", "BoltzTraP2, band interpolation and Boltzmann transport (19 atoms, 4 bands, 711 irreducible k-points): 26 s on 4 vCPUs (AMD EPYC).", "Together these used 25 vCPU-minutes."]}}